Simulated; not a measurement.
{"formula": "Mg6CuIn2", "space_group": "P-62m", "property": "plasma frequency and Fermi velocity", "method": {"name": "r²SCAN", "program": "The DFT code and BoltzTraP2 26.3.1", "known_error": "In our tests on 28 metals, its plasma frequencies missed the measured ones by 13% in the median and were mostly too high, most of all in the magnets Fe and FeSn, at 1.7 and 2.6 times the measured."}, "notes": ["BoltzTraP2 interpolated the bands from 1512 irreducible k-points. The sums over the Fermi surface are at 300 K, without spin–orbit coupling. The plasma frequency is Drude's, unscreened. All electrons are taken to have one mean free path λ, which isn't calculated. Correlations that make electrons heavier are left out."], "structure": {"cell": {"a": 8.001, "c": 3.401}, "sites": [["Mg", "3f", 0.3674, 0, 0], ["Mg", "3g", 0.7452, 0, 0.5], ["Cu", "1a", 0, 0, 0], ["In", "2d", "1/3", "2/3", 0.5]], "relaxed_in": "r²SCAN", "starting_structure": "a calculated one from the Alexandria database"}, "values": {"plasma_frequency_eV": 5.61, "rms_fermi_velocity_1e5_m_per_s": 8.33, "resistivity_times_mean_free_path_1e-16_ohm_m2": 13.9, "lowest_plasma_frequency_eV": 5.07, "highest_plasma_frequency_eV": 6.55, "resistivity_times_mean_free_path_along_best_axis_1e-16_ohm_m2": 11.2, "resistivity_times_mean_free_path_along_worst_axis_1e-16_ohm_m2": 15.8}, "ground_state": {"method": "r²SCAN", "program": "dft", "energy_above_hull_meV_per_atom": 5, "magnetic_order": "none"}, "notes_on_the_results": {"notes": ["The plasma frequency is 5.07 eV in the ab plane and 6.55 along c, with a root mean square of 5.61. On their own k-mesh, these sums have 0.36 states per eV and atom at the Fermi level.", "The resistivity times λ is 15.8 × 10⁻¹⁶ Ω m² in the ab plane and 11.2 along c, with a harmonic mean of 13.9."]}, "run_times": {"this_property": ["r²SCAN single point with band energies, 2 runs (9 atoms, 300 k-points): 19 s (bands at 56 k-points) and 28 s (bands at 100 k-points) on 4 vCPUs (AMD EPYC).", "r²SCAN single point with band energies, 7 runs (9 atoms, 300 k-points): from 10 s (bands at 266 k-points) to 41 s (bands at 1,512 k-points) on 16 vCPUs (AMD EPYC), summing to 2.3 min.", "BoltzTraP2, band interpolation and Boltzmann transport, 5 runs (9 atoms, 7 bands): from 10 s (266 irreducible k-points) to 27 s (1,512 irreducible k-points) on 4 vCPUs (AMD EPYC), summing to 89 s.", "Together these used 46 vCPU-minutes."]}}